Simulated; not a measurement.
{"formula": "BeSe", "space_group": "P6_3mc", "property": "self-trapping of a carrier as a small polaron", "of": {"carrier": "electron"}, "method": {"name": "r²SCAN supercell at one k-point, searched from several distortions in PBEsol, with the carrier's self-interaction avoided by taking its energy from an orbital of the distorted, neutral cell and its forces from a run with a twentieth of it", "program": "VASP 6.6.1, with our DFT code for the permittivities", "known_error": "In 34 cases in oxides and halides, of which only three were free holes, it agreed with measurement on whether a carrier traps itself."}, "notes": ["A starting distortion around a single atom was calculated for Be, and for no other element.", "The remaining notes are on the crystal's structure and ground state.", "The gap in r²SCAN is typically 20 to 30% too narrow, by our tests."], "structure": {"cell": {"a": 3.64, "c": 6.004}, "sites": [["Be", "2b", "1/3", "2/3", 0], ["Se", "2b", "1/3", "2/3", 0.3738]], "relaxed_in": "r²SCAN", "starting_structure": "a calculated one from the Alexandria database"}, "values": {"trapping_energy_eV": 0.0}, "ground_state": {"method": "r²SCAN", "program": "our DFT code", "energy_above_hull_meV_per_atom": 7, "magnetic_order": "none"}, "notes_on_the_results": {"notes": ["The supercell has 56 atoms, and its images lie 9.6 Å apart. In that cell, at one mean-value k-point, away from Γ, VASP relaxed two starting distortions with PBEsol, in which none bound the electron, and then the likeliest of them with r²SCAN. In r²SCAN, at that k-point, the undistorted cell's lowest empty orbital is 60% on Be and 40% on Se, counting only what lies within spheres about the atoms, which would miss much of it if it is s-like.", "No self-trapped electron was found. From the likeliest starting structure it spread too far to count as localised in both functionals, even when the forces that it exerts on the atoms were artificially increased. So the trapping energy is given as 0. A large polaron, wider than the cell, isn't ruled out.", "The remaining notes are on the crystal's structure and ground state.", "The crystal lies 7 meV per atom above another structure of this formula, one from the Materials Project in space group F-43m."]}, "run_times": {"this_property": ["Our DFT code, r²SCAN single point (4 atoms, 196 k-points): 4 s on 4 vCPUs (Intel Xeon).", "Our DFT code, r²SCAN DFPT Γ-point phonons, permittivity and Born charges with their ground state (4 atoms, 196 k-points, further k-points of its own for the field's response): 19 s on 4 vCPUs (AMD EPYC)."]}}